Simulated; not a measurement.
{"what": "Modifying a surface, as before an etch: added HCl, on hydroxylated monoclinic ZrO₂(001), with 7.5 bridging OH per nm²", "coverage": "1 HCl molecule in the cell, which is 0.9 per nm², or 1/4 for each (1×1) cell of the unreconstructed face", "series": "The coverage changes, through 1, 2, 4, 6 and 8 in the cell.", "method": "Plane-wave PAW DFT in our DFT code, with a smooth cutoff centred on 570 eV, a Γ-centred 2×2 mesh, a dipole correction, and Gaussian smearing of 0.02 eV, extrapolated to zero. Slabs and gases were relaxed in r²SCAN+rVV10. RPBE, rev-vdW-DF2 and HSE06 are single points on the r²SCAN+rVV10 structures and lattice, and of those only rev-vdW-DF2 has dispersion. The cell keeps the untreated lattice, so a modified layer can be strained. Energies have no zero-point, thermal or spin–orbit terms, and none is a barrier. Each slab's energy had a search for lower electronic states, spin-polarised ones included (a lighter one in HSE06). Each gas is the lowest of a few shapes, in each functional's own lowest spin, which needn't be the measured ground state.", "starting_surface": "Zr₃₂H₁₆O₇₂, over 107.3 Å². The slab was cut from the bulk crystal, with 4 trilayers, of which the lowest is held. Water was split on it, at places that were sought with the learned potential PET-MAD and ranked in r²SCAN+rVV10. Its back has the same ending, which is held too.", "search": "Basin hopping with short anneals, on the learned potentials PET-MAD-XS and PET-MAD-S (1.6), which have no spin, tried 4,546 structures, with the added atoms on the surface, in its bonds and beneath it. The lowest structures on like materials and with other added elements were also tried here, first on a learned potential. The surface's own atoms could move, but none was added or lost. A structure didn't count if a molecule had come off (but for a hydride that hydrogen bonds hold), if two like added atoms had bonded, if one lay among the held atoms, or if it stood over 6 Å above the starting top. DFT calculated 16 of them and relaxed 13, with PET-MAD-S choosing the optimiser's steps. The lowest in this cell needn't be the real surface's form, nor one that it can reach.", "known_errors": "This surface's values haven't been checked against measurements. On elemental metals, r²SCAN+rVV10 overbound 14 measured adatoms by a mean 12% of their bonds (0.41 eV), and RPBE erred by 5%. Against nine measured enthalpies of reactions among main-group gases, the bare electronic energies were off by a mean 2% (0.16 eV) in r²SCAN+rVV10, 8% in RPBE, 5% in rev-vdW-DF2 and 2% in HSE06. Against four of tungsten's fluorides, which also lack spin–orbit coupling, r²SCAN+rVV10 overbound by a mean 7% (0.9 eV). Removal energies haven't been checked against measurements, and aren't etch rates. They can jump by several eV between coverages, with how well the hole heals. Of about 1,600 whose remaining atoms another calculation also reached, a fifth were over 10% lower with the rest in its lowest known form. RPBE's removal energies can be far below the others'. In one test each on Si, TiN and HfO₂, relaxing the slabs in RPBE at its own volume raised them by 1, 5 and 19% (up to 0.65 eV), which closed under a fifth of that difference. A second search, twice as hard and from another seed, ended over 0.05 eV a cell above or below the first in 3 of 78 plain overlayers, and in 33 of 76 rebuilt layers. Those 33 differed by a median 3% of the mean reaction energy (0.04 eV), and four by over 10%. On the same structures and one k-point, VASP differed from our DFT code by a mean 0.7% in both 173 reaction energies (0.01 eV) and 100 removal energies (0.03 eV).", "lowest_structure_in_r²SCAN+rVV10": "The added atoms lie on the surface, and break none of its back bonds. Still whole: 0 of the 1 HCl.", "reaction_energies_eV (negative is downhill)": [{"reaction": "HCl(g) → HCl(surface, split or whole)", "mean_from_the_starting_surface": {"r²SCAN+rVV10": -1.59, "RPBE": -0.65, "rev-vdW-DF2": -1.36, "HSE06": -1.2}, "methods_on_its_sign": "they agree"}], "taking_off_an_atom": {"about": "The energy to take one atom of the surface into the gas, alone or with ligands from within 5 Å. PET-MAD-S ranked up to 12 unlike atoms that have enough within that reach, mostly with only their own and the nearest others, and DFT relaxed what the easiest of those left behind. That had no further search, so each value is an upper bound on its reaction's energy in this cell. A lone atom was taken from a modified site. Bonds and moves are net changes, since a like atom can drop into the hole. Only these products were tried.", "from_this_surface": [{"leaves_as": "H₂O(g)", "its_unpaired_electrons_in_r²SCAN+rVV10": 0, "energy_eV": {"r²SCAN+rVV10": 1.91, "RPBE": 0.76, "rev-vdW-DF2": 1.61, "HSE06": 1.5}, "methods_on_the_sign": "they agree", "bonds_cut": {"Zr–O": 2, "O–H": 1}, "its_ligands": "It had 1 of its 2 ligands, and took 1 from other atoms.", "atoms_tried": 12, "largest_move_of_the_rest_Å": 0.43, "with_the_rest_in_its_lowest_known_form": {"about": "Another calculation reached a lower structure of the remaining atoms, as the surface with OH replaced by Cl (1 in the cell). Getting there from this one may take several hops, which weren't calculated.", "energy_eV": {"r²SCAN+rVV10": 1.58, "RPBE": 0.69, "rev-vdW-DF2": 1.36, "HSE06": 1.2}}}]}, "the_modified_layer": {"about": "All in r²SCAN+rVV10, as means over each group. For the surface's own atoms, two numbers are the values before and after the modification. Bonds are judged by distance. A back bond joins two of the starting surface's atoms, other than H and terminal groups, and counts as broken once it's 25% longer or another atom has gone into it. ICOHP (more negative for a stronger covalent bond, and not a bond energy) and the bond order ICOBI come from our DFT code's own, still provisional projection, and compare only between bonds of the same elements. Bader's charges are left out where their basins are in doubt. Löwdin's depend on the projection, and show only trends.", "added_atoms": [{"atoms": "1 Cl, bonded to 1 Zr", "height_over_those_Å": 2.37, "Bader_charge_e": -0.74, "Löwdin_charge_e": -0.5, "Cl–Zr": {"length_Å": 2.608, "ICOHP_eV": -3.16, "ICOBI": 0.52}}, {"atoms": "1 H, bonded to 1 O", "height_over_those_Å": 0.92, "Bader_charge_e": 0.6, "Löwdin_charge_e": 0.4, "H–O": {"length_Å": 0.967, "ICOHP_eV": -9.24, "ICOBI": 0.77}}], "lowest_and_highest_added_atom_over_the_starting_top_Å": [0.2, 0.75], "mean_distance_to_the_nearest_like_added_atom_Å": {"H": 10.26, "Cl": 10.26}, "the_surface's_atoms": [{"atoms": "1 O, bonded to 1 H of the added atoms", "rise_Å": 0.04, "Bader_charge_e": [-1.25, -1.3], "change_of_Löwdin_charge_e": -0.05, "back_bonds_an_atom": {"before": 2.0, "kept": 2.0}, "kept_back_bonds": {"to": "Zr", "length_Å": [1.991, 2.236], "ICOHP_eV": [-6.25, -3.36], "ICOBI": [0.896, 0.419]}}, {"atoms": "1 Zr, bonded to 1 Cl of the added atoms", "rise_Å": 0.07, "Bader_charge_e": [2.65, 2.67], "change_of_Löwdin_charge_e": -0.04, "back_bonds_an_atom": {"before": 6.0, "kept": 6.0}, "kept_back_bonds": {"to": "O", "length_Å": [2.11, 2.168], "ICOHP_eV": [-4.6, -4.14], "ICOBI": [0.612, 0.538]}}], "broken_back_bonds_in_the_cell": 0}, "levels_eV": {"about": "The edges are the highest filled and lowest empty levels on the mesh, from the vacuum over the top face. The whole slab's are often states of its untreated back, so the upper half's take only levels with a third or more of their weight above about the starting slab's middle, and can jump by 1 eV or more as a level crosses that share. They are a thin slab's, which may be surface states, and aren't the bulk's ionisation energy or electron affinity.", "edges": {"r²SCAN+rVV10": {"before": {"whole_slab": [-7.09, -2.69], "upper_half": [-7.09, -2.69]}, "after": {"whole_slab": [-6.96, -2.8], "upper_half": [-6.96, -2.8]}}, "HSE06": {"before": {"whole_slab": [-7.84, -2.32], "upper_half": [-7.84, -2.32]}, "after": {"whole_slab": [-7.63, -2.42], "upper_half": [-7.63, -2.42]}}}, "rise_of_the_vacuum_level_over_the_held_atoms'_potential": {"r²SCAN+rVV10": 0.06, "RPBE": 0.09, "rev-vdW-DF2": 0.05, "HSE06": 0.04}}, "other_structures": {"others_that_r²SCAN+rVV10_relaxed_to_within_0.01_to_0.2_eV_a_cell": 5, "some_with_other_sites_or_bonds (which needn't be the next lowest)": [{"r²SCAN+rVV10_energy_above_this_one_eV_a_cell": 0.39, "added_atoms": "1 Cl bonded to 1 Zr; 1 H bonded to 1 O. Broken bonds of the surface's own: 1."}]}, "structure": {"about": "Relaxed in r²SCAN+rVV10, in Cartesian Å, and without its 77 deepest atoms.", "cell": [[10.255, 0.0, 0.0], [0.0, 10.464, 0.0], [0.0, 0.0, 31.0]], "added": ["Cl 4.72 6.25 14.30", "H 2.42 6.61 13.75"], "others": ["H 3.03 3.59 13.90", "H 8.63 8.53 13.56", "H 8.62 3.28 13.54", "H 6.93 6.16 13.45", "H 3.67 8.43 13.44", "H 7.02 0.65 13.24", "O 8.12 9.19 13.09", "O 3.02 9.02 13.05", "O 8.08 3.90 13.04", "H 1.70 0.50 12.99", "O 3.03 3.77 12.96", "O 7.59 6.62 12.91", "O 7.63 1.31 12.88", "O 2.37 1.21 12.88", "O 2.18 6.45 12.83", "H 1.12 5.14 12.63", "O 0.50 4.44 12.32", "O 5.63 9.68 12.28", "O 0.54 9.66 12.25", "Zr 4.03 5.41 11.92", "O 5.75 4.46 11.92", "Zr 3.92 0.12 11.83", "Zr 9.09 0.14 11.81", "Zr 8.91 5.42 11.81", "Zr 6.74 8.20 11.61", "Zr 1.63 8.12 11.57", "Zr 1.74 2.81 11.54", "Zr 6.80 2.85 11.52", "O 10.22 1.81 11.35", "O 10.16 6.98 11.31", "O 5.08 1.75 11.30", "O 5.07 7.06 11.27", "O 3.27 3.98 10.49", "O 8.35 9.20 10.49", "O 3.22 9.22 10.47", "O 8.38 3.98 10.46", "O 2.79 6.51 10.30", "O 2.76 1.29 10.26", "O 7.87 6.50 10.25", "O 7.95 1.27 10.24", "O 0.93 3.52 9.66", "O 6.03 8.77 9.63", "O 0.89 8.74 9.63"]}, "run_times": ["r²SCAN+rVV10 relaxation of the starting surface in our DFT code, with other functionals' single points (120 atoms): 1,897 s on 16 vCPUs (Intel Xeon).", "r²SCAN+rVV10 relaxations of a gas in our DFT code, with other functionals' single points, 2 runs (2 to 3 atoms): 291 to 800 s each on 8 vCPUs (AMD EPYC).", "relaxations with the treatment undone, on the learned potential PET-MAD-S (1.6): 62 s on 16 vCPUs (Intel Xeon).", "HSE06 single points in our DFT code, from r²SCAN+rVV10's states (120 atoms): 1,622 s on 32 vCPUs (AMD EPYC 9755).", "basin hopping on the learned potentials PET-MAD-XS and PET-MAD-S (1.6), 2 runs (122 atoms): 1,262 to 1,274 s each on 16 vCPUs (Intel Xeon).", "r²SCAN+rVV10 relaxations of a coverage's candidates in our DFT code, with other functionals' single points (122 atoms): 2,552 s on 16 vCPUs (AMD EPYC).", "relaxations with a learned potential, and not DFT, 2 runs (122 atoms): 2 s each on one shared H100.", "r²SCAN+rVV10 relaxations of the surfaces that products leave behind, in our DFT code, with other functionals' single points (119 atoms): 1,952 s on 16 vCPUs (Intel Xeon).", "HSE06 single points in our DFT code, from r²SCAN+rVV10's states (122 atoms): 79 s on one H100."]}